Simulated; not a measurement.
{"formula": "La5Cu5O13", "space_group": "P4/m", "property": "relaxed structure and formation energy", "method": {"name": "r²SCAN", "program": "dft", "known_error": "On oxides and halides in our tests, it missed measured formation enthalpies by 0.07 eV per atom and volumes by 1% on average. Its competing phases and elements may have used any of our builds. Put on one zero, their energies agreed within 0.13 meV per atom in nine of ten, but about one magnetic run in fifty ended in another state."}, "notes": ["The hull is built from a list of measured and predicted phases of these elements, in the same method. Most of those were relaxed by a learned potential and then loosely by DFT, which in a few left the potential's cell as it was.", "In our tests the cohesive energies of 22 transition metals missed by 0.4 eV per atom on average, and a compound carries its elements' errors in proportion.", "The states at the Fermi level are averaged over about 0.1 eV.", "A label such as La1 counts that element's sites, in the structure's order.", "The formation energy is relative to double hcp La, fcc Cu and O₂ molecules.", "Our list of phases has no other structure of this formula, so none was compared.", "The relaxed crystal is itself among the listed phases, one from the Materials Project.", "Without a U, r²SCAN can turn an insulating oxide or halide with moments into a metal.", "r²SCAN can give a metal moments that are too large, or that the real one lacks, and can choose the wrong order."], "structure": {"cell": {"a": 8.507, "c": 3.868}, "sites": [["La", "1a", 0, 0, 0], ["La", "4j", 0.2219, 0.3661, 0], ["Cu", "1d", 0.5, 0.5, 0.5], ["Cu", "4k", 0.0793, 0.6692, 0.5], ["O", "1c", 0.5, 0.5, 0], ["O", "4j", 0.0778, 0.6733, 0], ["O", "4k", 0.1055, 0.2085, 0.5], ["O", "4k", 0.2674, 0.5493, 0.5]], "relaxed_in": "r²SCAN", "before_relaxation": {"source": "a calculated one from the Materials Project", "space_group": "P2/m", "cell": {"a": 8.552, "b": 3.888, "c": 8.565, "beta": 90.22}, "sites": [["La", "1a", 0, 0, 0], ["La", "2m", 0.2262, 0, 0.36], ["La", "2m", 0.3613, 0, 0.7741], ["Cu", "1h", 0.5, 0.5, 0.5], ["Cu", "2n", 0.0734, 0.5, 0.6685], ["Cu", "2n", 0.334, 0.5, 0.0749], ["O", "1g", 0.5, 0, 0.5], ["O", "2m", 0.0709, 0, 0.6802], ["O", "2m", 0.3233, 0, 0.0734], ["O", "2n", 0.1061, 0.5, 0.2004], ["O", "2n", 0.2113, 0.5, 0.8894], ["O", "2n", 0.2573, 0.5, 0.5425], ["O", "2n", 0.4533, 0.5, 0.2643]]}}, "values": {"formation_energy_eV_per_atom": -2.363, "energy_above_hull_meV_per_atom": 18, "cohesive_energy_eV_per_atom": 5.67, "band_gap_eV": 0.0, "states_at_fermi_level_per_eV_per_atom": 0.11, "unenhanced_sommerfeld_coefficient_mJ_per_K2_per_mol_of_atoms": 0.26, "density_g_per_cm3": 7.24, "volume_Å3_per_atom": 12.17, "magnetic_order": "antiferromagnetic", "kind_of_order_is_decided_in_this_method": true, "net_moment_μB_per_formula_unit": 0.0, "dimensions_of_bonding": 3, "is_polar": false, "nearest_neighbours_Å": {"Cu–O": 1.89, "La–O": 2.51}, "neighbours": {"La1": "12 O (8 at 2.77 and 4 at 2.86 Å) [LaO₁₂ cuboctahedron]", "La2": "10 O at 2.51 to 2.89 Å", "Cu1": "6 O (2 at 1.93 and 4 at 2.02 Å) [CuO₆ octahedron]", "Cu2": "5 O (4 at 1.89 to 1.93 and 1 at 2.21 Å) [CuO₅ square pyramid]", "O1 and O2": "2 Cu at 1.93 Å (178 to 180° apart) and 4 La at 2.57 to 2.89 Å", "O3": "2 Cu at 1.89 and 2.21 Å (176° apart) and 4 La (2 at 2.55 and 2 at 2.77 Å)", "O4": "2 Cu at 1.90 and 2.02 Å (159° apart) and 4 La (2 at 2.51 and 2 at 2.87 Å)"}, "shortest_distances_of_other_pairs_Å": {"Cu–Cu": 3.18, "La–Cu": 3.22, "La–La": 3.64}, "lowest_mixture_of_other_formulas": [{"formula": "La2CuO4", "space_group": "I4/mmm", "share_of_atoms": 0.609, "formation_energy_eV_per_atom": -2.874, "structure_is_from": "the Materials Project"}, {"formula": "LaCu2O4", "space_group": "C2/c", "share_of_atoms": 0.304, "formation_energy_eV_per_atom": -1.852, "structure_is_from": "the Materials Project"}, {"formula": "CuO", "space_group": "C2/c", "share_of_atoms": 0.087, "formation_energy_eV_per_atom": -0.771, "structure_is_from": "the Materials Project"}], "energy_above_that_mixture_meV_per_atom": 18}, "notes_on_the_results": {"notes": ["DFT reaches this structure both by itself and after a learned potential has taken the relaxation's first steps. No distortion of lower symmetry was looked for, except any that an order of spins or orbitals brings, so the crystal may be unstable against one.", "The crystal's relaxation began in space group P2/m with 23 atoms in the primitive cell, and ended within 0.03 Å of the higher symmetry of space group P4/m.", "Through its 12 O, La1 shares faces with 6 La and 8 Cu, and corners with 12 La. Through its 10 O, La2 shares faces with 5 La and 4 Cu, edges with 1 La and 4 Cu, and corners with 10 La. Through its 6 O, Cu1 shares faces with 8 La, and corners with 6 Cu (Cu–O–Cu 159 to 180°). Through its 5 O, Cu2 shares faces with 4 La, edges with 4 La, and corners with 5 Cu (Cu–O–Cu 159 to 178°)."]}, "run_times": {"relaxation_and_ground_state": ["The learned potential PET-MAD, first guess at the structure, which DFT may not use (23 atoms): 11 s on 4 vCPUs (AMD EPYC).", "r²SCAN single point, 2 runs (23 atoms, 36 k-points, spin-polarised): 22 to 38 s each on 4 vCPUs (AMD EPYC).", "r²SCAN single point, 12 runs (light settings): from 9 s (23 atoms, 90 k-points) to 33 s (23 atoms, 90 k-points, spin-polarised) on 16 vCPUs (AMD EPYC), summing to 4.0 min.", "r²SCAN relaxation, 7 runs: from 24 s (23 atoms, 126 k-points, 7 steps) to 2.5 min (46 atoms, 72 k-points, spin-polarised, 8 steps) on 16 vCPUs (AMD EPYC), summing to 8.5 min.", "r²SCAN single point, 4 runs (46 atoms, spin-polarised, light settings): from 51 s (45 k-points) to 5.7 min (54 k-points) on 16 vCPUs (AMD EPYC), summing to 9.2 min.", "r²SCAN single point with band energies (46 atoms, 160 k-points, bands at 138 k-points, spin-polarised): 3.9 min on 16 vCPUs (AMD EPYC).", "Together these used 6.9 vCPU-hours."]}}